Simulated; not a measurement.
{"formula": "NiPd3Sn2", "space_group": "Ibam", "property": "Bader charges", "method": {"name": "r²SCAN, with Bader's analysis of the density", "program": "our DFT code", "known_error": "In our tests on over 100 crystals, our DFT code's and VASP's mean charges of an element differed by 0.01 e in the median, and by about 0.3 e at most, in perchlorates, where our DFT code's match a calculation with all the electrons."}, "notes": ["Sites are numbered by element in the order of the structure's list, and are given only where an element's atoms differ by 0.05 e or more.", "A Bader charge is not an oxidation state: in a salt it's usually smaller, and in an alloy it also counts how the atoms share the space.", "Our own script averages the atoms' charges, and gives any maximum of the density on a bond between two like atoms of a non-metal or metalloid to those atoms.", "Electrons between the atoms, as in an electride, count as an atom's unless the density has a maximum there.", "The values leave out spin–orbit coupling."], "structure": {"cell": {"a": 5.465, "b": 13.416, "c": 5.488}, "sites": [["Ni", "4a", 0, 0, 0.25], ["Pd", "4b", 0.5, 0, 0.25], ["Pd", "8j", 0.24, 0.3275, 0], ["Sn", "8j", 0.2303, 0.1313, 0]], "relaxed_in": "r²SCAN", "starting_structure": "a calculated one from the Alexandria database"}, "values": {"mean_charges_e": {"Ni": -0.14, "Pd": -0.37, "Sn": 0.63}, "charges_of_unlike_sites_e": {"Pd1": -0.41, "Pd2": -0.36}, "mean_basin_volumes_Å3": {"Ni": 12.7, "Pd": 18.0, "Sn": 16.9}}, "ground_state": {"method": "r²SCAN", "program": "our DFT code", "energy_above_hull_meV_per_atom": 61, "magnetic_order": "none"}, "run_times": {"this_property": ["Our DFT code, r²SCAN single point with Bader charges (12 atoms, 480 k-points): 18 s on 16 vCPUs (Intel Xeon)."]}}